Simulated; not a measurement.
{"formula": "BaMoO4", "space_group": "P2_1/m", "property": "point defect", "of": {"defect": "Nb on Mo's site"}, "method": {"name": "r²SCAN supercell at one k-point, searched from several starting structures in PBEsol, corrected for its size, and set against HSE06's band edges", "program": "VASP 6.6.1, with our DFT code for the band edges and the permittivity, and pydefect 0.10.1 for the correction", "known_error": "Twenty-four acceptors' levels were 0.26 eV from measured ones on average, and mostly too deep; formation energies were 0.5 eV off for Schottky and Frenkel pairs, nearly all in halides, and a like calculation of neutral oxygen vacancies was 0.8 eV off."}, "notes": ["Charges from +3 to −1 were calculated, in a supercell of 48 atoms whose images lie 9.5 Å apart. There, at one mean-value k-point, away from Γ, VASP relaxed 16 defect structures with PBEsol, and then, with r²SCAN, the best at each charge that the defect held. A relaxation stops, often at its first step in the second functional, once it is predicted to gain under 4 meV more in the first or 8 meV in the second, and that gain is counted. One that runs out of steps may have up to 50 meV left. The size correction (after Kumagai and Oba) uses a static permittivity of 7.8 to 12.2 by axis.", "This Nb has no valence electron left to give once the defect's charge is −1, so at +1 the further holes are on the host's atoms. Only the nearest neighbours are listed, so longer bonds may be left out.", "The remaining notes are on the crystal's structure and ground state.", "In a wide-gap oxide of Ti, V, Nb, Ta, Mo or W, the gap in r²SCAN is typically 0 to 15% below the measured edge of absorption, by our tests."], "caution": "Some of these results are doubtful; see the notes after them.", "structure": {"cell": {"a": 4.746, "b": 5.871, "c": 7.492, "beta": 98.77}, "sites": [["Ba", "2e", 0.1579, 0.25, 0.3157], ["Mo", "2e", 0.4341, 0.25, 0.789], ["O", "2e", 0.3615, 0.25, 0.012], ["O", "2e", 0.8044, 0.25, 0.7893], ["O", "4f", 0.3055, 0.0088, 0.6559]], "relaxed_in": "r²SCAN", "starting_structure": "a calculated one from the Alexandria database"}, "values": {"stable_charges": null, "transition_levels": null}, "ground_state": {"method": "r²SCAN", "program": "our DFT code", "energy_above_hull_meV_per_atom": 55, "magnetic_order": "none"}, "notes_on_the_results": {"notes": ["The band edges are HSE06's, by our DFT code, 5.6 eV apart. Aligned by the mean electrostatic potential, HSE06's valence-band top lies 0.72 eV below r²SCAN's, and its conduction-band bottom 0.38 eV above r²SCAN's, whose gap is 4.50 eV with the supercell's settings. Unless it is said below, a deep level stays put while those edges move, so its depth changes by that edge's shift.", "The defect's levels aren't settled, since at a charge of +3 the whole cell rearranged. Started from the same rearrangement, the perfect supercell gains nothing that matters in PBEsol, so the rearrangement is the defect's own, and reaches too far for this cell.", "The study goes on without counting those runs of the defect, so none of the numbers below is settled. As the Fermi level rises through the gap, the defect's charge goes from +2 to +1, then −1. (+2/+1) lies 0.89 eV above the valence-band top and 4.71 eV below the conduction-band bottom. (+1/−1) lies 1.86 eV above the valence-band top and 3.74 eV below the conduction-band bottom. It takes more than one electron at once (negative U), and there the charge 0 lies 0.31 eV higher. A missing state could only deepen the acceptor level.", "At a charge of −1, it has 4 O at 1.86 to 1.88 Å, where Mo had 4 O at 1.76 to 1.79 Å. At a charge of +1, it has 5 O at 1.82 to 2.05 Å, where Mo had 4 O at 1.76 to 1.79 Å, and lies 0.6 Å off the site, and one O atom has moved 1.5 Å off its site, and two O have formed a bond of 1.49 Å. At a charge of +2, with one unpaired electron and 85% of the atoms' spin on two O, it has 5 O at 1.79 to 2.17 Å, where Mo had 4 O at 1.76 to 1.79 Å, and lies 0.7 Å off the site, and one O atom has moved 1.6 Å off its site, and two O have formed a bond of 1.36 Å.", "Formation energy, not settled: 1.91 eV with the Fermi level in mid-gap (0.11 eV at the valence-band top and −0.89 eV at the conduction-band bottom), under the conditions of growth that favour the defect most, with chemical potentials, counted from the elements at 0 K, of −7.82 eV for Nb and −5.98 eV for Mo, in equilibrium with O₂ gas at 1000 K and 1 bar, solid BaNb₂O₆ from the Materials Project and solid Ba₅Nb₄O₁₅ from the Materials Project. Where the energy is below zero, the defect would form until it had moved the Fermi level.", "At a charge of 0 the defect can capture an electron from the conduction-band bottom, which frees 4.05 eV. Its luminescence isn't settled, since its levels aren't, so these numbers are only for information. The atoms then move, by 3.5 amu^½ Å in mass-weighted distance, and give 0.81 eV to phonons, so the emission peaks at 3.24 eV. Of that relaxation, 0.41 eV is the correction for the cell's size, mostly for the ions' polarisation beyond it. The motion and its forces are only those within the cell. By the forces that set off that motion, the phonons' mean energy is 56 meV, and so the Huang–Rhys factor is 14. That makes the band 0.50 eV wide at half its height in the cold, and 0.56 eV at 300 K. The two states' parabolas cross 3.3 eV up, which is the classical barrier to capture without light. Any error in HSE06's gap passes into these energies. This capture is at the level (0/−1), 1.55 eV above the valence-band top and 4.05 eV below the conduction-band bottom. That isn't among the levels above, since the state at a charge of 0 misses being stable by 0.31 eV where it comes nearest. In that state, with one unpaired electron and 73% of the atoms' spin on two O, it has 4 O at 1.85 to 1.91 Å, where Mo had 4 O at 1.76 to 1.79 Å.", "At a charge of +3 at least one starting structure didn't settle, or rearranged the whole cell, and is left out. Where Nb has a partly filled d or f shell, its levels are less sure, since r²SCAN misplaces such a shell.", "These further numbers aren't settled. Another state at a charge of +3 isn't counted, since the whole cell rearranged. If it is counted, then by r²SCAN's own states, at +3, +2, +1, 0 and −1, (+3/+1) lies 1.15 eV above the valence-band top.", "The remaining notes are on the crystal's structure and ground state.", "The crystal lies 55 meV per atom above another structure of this formula, a measured one (COD 2300459) in space group I4_1/a."]}, "run_times": {"this_property": ["Our DFT code, r²SCAN single point (12 atoms, 40 k-points): 5 s on 4 vCPUs (AMD EPYC).", "Our DFT code, HSE06 single point with band energies (12 atoms, 30 k-points, bands at 9 k-points): 47 s on 16 vCPUs (AMD EPYC).", "Our DFT code, r²SCAN single point with band energies (12 atoms, 90 k-points, bands at 4 k-points): 6 s on 4 vCPUs (AMD EPYC).", "Our DFT code, r²SCAN DFPT Γ-point phonons, permittivity and Born charges with their ground state (12 atoms, 40 k-points, further k-points of its own for the field's response): 26 s on 16 vCPUs (Intel Xeon).", "pydefect, finite-size charge corrections, 21 runs: 1 to 3 s each on 4 vCPUs (AMD EPYC), summing to 41 s.", "Its runs, timed or not, include those on the perfect crystal, and any on an element, but not those behind its hull of competing phases."]}}